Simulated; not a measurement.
{"formula": "ScMoSi", "space_group": "Pnma", "property": "plasma frequency and Fermi velocity", "method": {"name": "r²SCAN", "program": "The DFT code and BoltzTraP2 26.3.1", "known_error": "In our tests on 28 metals, its plasma frequencies missed the measured ones by 13% in the median and were mostly too high, most of all in the magnets Fe and FeSn, at 1.7 and 2.6 times the measured."}, "notes": ["BoltzTraP2 interpolated the bands from 184 irreducible k-points. The sums over the Fermi surface are at 300 K, without spin–orbit coupling. The plasma frequency is Drude's, unscreened. All electrons are taken to have one mean free path λ, which isn't calculated. Correlations that make electrons heavier are left out."], "structure": {"cell": {"a": 7.044, "b": 3.514, "c": 8.182}, "sites": [["Sc", "4c", 0.0442, 0.25, 0.1656], ["Mo", "4c", 0.1253, 0.25, 0.5588], ["Si", "4c", 0.2571, 0.25, 0.8627]], "relaxed_in": "r²SCAN", "starting_structure": "a calculated one from the Open Quantum Materials Database"}, "values": {"plasma_frequency_eV": 2.91, "rms_fermi_velocity_1e5_m_per_s": 3.33, "resistivity_times_mean_free_path_1e-16_ohm_m2": 20.5, "lowest_plasma_frequency_eV": 2.32, "highest_plasma_frequency_eV": 3.42, "resistivity_times_mean_free_path_along_best_axis_1e-16_ohm_m2": 14.2, "resistivity_times_mean_free_path_along_worst_axis_1e-16_ohm_m2": 33.2}, "ground_state": {"method": "r²SCAN", "program": "dft", "energy_above_hull_meV_per_atom": 0, "magnetic_order": "none"}, "notes_on_the_results": {"notes": ["The plasma frequency is 3.42 eV along b, 2.88 along c and 2.32 along a, with a root mean square of 2.91. On their own k-mesh, these sums have 0.49 states per eV and atom at the Fermi level.", "The resistivity times λ is 14.2 × 10⁻¹⁶ Ω m² along b, 21.6 along c and 33.2 along a, with a harmonic mean of 20.5."]}, "run_times": {"this_property": ["r²SCAN single point with band energies, 3 runs (12 atoms, 216 k-points): from 11 s (bands at 184 k-points) to 16 s (bands at 320 k-points) on 16 vCPUs (AMD EPYC), summing to 40 s.", "BoltzTraP2, band interpolation and Boltzmann transport, 2 runs (12 atoms, 6 bands): 3 s (75 irreducible k-points) and 3 s (184 irreducible k-points) on 4 vCPUs (AMD EPYC).", "Together these used 11 vCPU-minutes."]}}